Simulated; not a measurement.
{"material": "amorphous Ge₃₀P₁₀Te₄₃Se₁₇", "nominal_atomic_percent": {"Ge": 30.0, "P": 10.0, "Se": 17.0, "Te": 43.0}, "how_its_cells_were_made": "A learned potential (a NEP) cooled 6 melts of about 100 atoms (starting temperature 1200 K) at 0.7 K/ps, under 0.3 GPa, and another, PET-MAD, annealed them. VASP, in r²SCAN+rVV10 without spin, then relaxed each glass's atoms and volume at 0 K. The melts were cooled under a load, which was chosen to bring six trial glasses near their measured densities. So fast a quench leaves more disorder than a real glass has, and the composition may really crystallise or unmix.", "cell": "Number 6 of 6. One cell's values scatter about the glass's.", "atoms_in_the_cell": {"Ge": 30, "P": 10, "Se": 17, "Te": 43}, "structure": {"method": "A learned potential's quench, last relaxed in r²SCAN+rVV10 by our DFT code.", "cubic_cell_side_angstrom": 14.607, "positions_angstrom": {"Ge": [[14.15, 6.89, 0.21], [1.0, 9.55, 8.09], [9.51, 1.32, 6.71], [0.88, 0.92, 5.18], [1.47, 12.84, 10.06], [6.44, 8.26, 6.98], [12.21, 2.38, 4.54], [8.74, 1.8, 3.26], [14.2, 0.91, 11.88], [5.54, 13.64, 7.78], [10.37, 6.77, 12.39], [7.06, 7.16, 1.11], [9.93, 6.92, 7.24], [13.13, 5.21, 11.95], [8.83, 13.92, 2.78], [4.04, 8.05, 13.54], [12.13, 6.33, 4.5], [4.02, 1.67, 10.22], [0.4, 8.36, 3.29], [2.76, 6.42, 3.83], [4.32, 4.93, 2.57], [13.72, 12.48, 7.18], [5.86, 12.92, 14.4], [8.25, 0.81, 8.76], [10.87, 9.57, 1.69], [10.34, 14.47, 11.67], [2.01, 4.6, 11.52], [6.21, 5.57, 13.98], [11.9, 14.57, 4.35], [13.4, 8.85, 7.14]], "P": [[13.96, 13.69, 4.98], [13.54, 0.96, 9.62], [0.41, 14.36, 8.56], [14.5, 12.77, 3.02], [8.15, 11.56, 3.16], [2.67, 14.6, 3.97], [2.75, 13.05, 1.34], [2.04, 12.5, 3.41], [7.27, 11.38, 5.22], [2.47, 0.63, 1.87]], "Se": [[4.88, 12.26, 1.87], [11.9, 10.62, 7.38], [0.61, 6.02, 2.76], [2.49, 8.74, 4.34], [0.39, 10.68, 10.1], [9.6, 5.56, 14.36], [7.84, 2.33, 5.37], [10.2, 13.8, 5.82], [13.09, 8.84, 4.66], [9.35, 1.85, 10.51], [4.67, 8.07, 1.22], [0.03, 4.69, 10.17], [10.98, 4.8, 11.05], [9.74, 6.68, 4.92], [5.64, 7.02, 12.17], [10.11, 10.62, 3.79], [14.52, 2.91, 4.26]], "Te": [[13.57, 4.28, 14.32], [5.97, 1.32, 12.07], [5.8, 1.69, 8.06], [4.93, 9.13, 8.95], [0.02, 0.14, 1.39], [11.3, 13.75, 1.98], [11.98, 13.58, 9.76], [0.63, 13.2, 12.52], [8.47, 5.37, 8.75], [1.56, 11.44, 6.48], [4.02, 14.41, 13.34], [1.75, 6.96, 12.78], [6.36, 11.0, 12.67], [8.05, 4.08, 12.92], [1.71, 2.26, 12.75], [4.11, 12.92, 9.91], [3.05, 5.13, 6.09], [12.87, 7.8, 12.41], [10.83, 3.29, 2.55], [9.6, 11.94, 13.2], [6.86, 2.47, 1.61], [3.79, 3.04, 4.39], [11.98, 1.31, 13.19], [7.96, 14.44, 0.27], [5.51, 13.18, 5.17], [6.0, 9.28, 4.6], [7.81, 12.86, 8.9], [4.05, 4.18, 0.11], [6.87, 5.14, 2.99], [10.76, 10.55, 11.0], [0.62, 9.86, 1.16], [8.79, 9.3, 7.55], [11.63, 7.07, 1.85], [9.08, 8.4, 10.7], [1.98, 1.4, 7.56], [12.74, 10.78, 0.24], [6.44, 5.64, 6.92], [12.4, 6.64, 8.03], [4.06, 4.44, 9.99], [11.54, 2.89, 6.99], [2.69, 7.61, 8.62], [3.64, 10.45, 12.62], [8.82, 9.6, 0.11]]}}, "density": {"method": "The volume that VASP's r²SCAN+rVV10 gave after the learned potential's quench.", "known_error": "It was about 4% under the measured density in 32 chalcogenide glasses and films.", "g_per_cm3": 4.96}, "thermal_conductivity": {"method": "Calculated by the harmonic theory of Allen and Feldman, in r²SCAN+rVV10 without spin, by our plane-wave PAW DFT code. That relaxed the cell's atoms again at its volume, to 0.003 eV/Å, and found its force constants by perturbation theory, at 300 eV and Γ. They were interpolated to 4×4×4 wavevectors, with the long-ranged forces of the Born charges. A mode's diffusivity sums its couplings to the others by the heat flux, and we gave that sum's delta function a Gaussian's standard deviation of 0.35 meV, which is four spacings of the lower half of the modes. The modes have Bose–Einstein statistics, and the structure is frozen at every temperature. Anharmonicity, the long free paths of sound waves, any electrons' heat and a film's interfaces are left out.", "known_error": "It usually reads low, and it failed its check on changes. For about 35 chalcogenide glasses and films at room temperature, it gave a median of about 0.75 of the measured value, and 0.6 to 1.15 for eight in ten. Most bulk selenides read about 0.7, as did Ge₂Sb₂Te₅, the best-measured film, while one laboratory's films and two Te-rich glasses mostly read high. It followed the changes among bulk Ge–Ga–Se glasses, but among like tellurides it did worse than assuming none. Other temperatures are unchecked, and many such glasses soften or crystallise below 600 K.", "at_300_k_w_per_m_k": 0.135, "along_x_y_and_z_at_300_k_w_per_m_k": [0.158, 0.121, 0.125], "by_temperature_w_per_m_k": {"100 K": 0.126, "150 K": 0.131, "200 K": 0.133, "250 K": 0.134, "300 K": 0.135, "400 K": 0.135, "500 K": 0.136, "600 K": 0.136}}, "dielectric_response": {"method": "Perturbation theory in r²SCAN+rVV10 by our DFT code, on one shifted k-point, with the ions' part from the harmonic modes at Γ. One soft mode can dominate that part in a cell.", "known_error": "These weren't checked against measurements, and defect levels in a quenched cell's gap can inflate them. In 99 chalcogenide cells the electronic constant was a median 6% above that of a method in VASP, and the static one 9%. In this cell, the program warned that the k-points may be too few for this response.", "electronic_dielectric_constant": 13.5, "static_dielectric_constant": 21.3, "mean_born_charges_e": {"Ge": 2.16, "P": 0.09, "Se": -1.73, "Te": -0.85}}, "run_times": ["r²SCAN+rVV10 relaxation, perturbation theory with a field and Allen–Feldman sums in our DFT code (100 atoms): 1,145 s on 16 vCPUs (AMD EPYC)."]}